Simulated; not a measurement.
{"formula": "V4O5F7", "space_group": "P1", "property": "Bader charges", "method": {"name": "r²SCAN+U (U = 1 eV on V), with Bader's analysis of the density", "program": "our DFT code", "known_error": "In our tests on over 100 crystals, our DFT code's and VASP's mean charges of an element differed by 0.01 e in the median, and by about 0.3 e at most, in perchlorates, where our DFT code's match a calculation with all the electrons."}, "notes": ["Sites are numbered by element in the order of the structure's list, and are given only where an element's atoms differ by 0.05 e or more.", "A Bader charge is not an oxidation state: in a salt it's usually smaller, and in an alloy it also counts how the atoms share the space.", "Our own script averages the atoms' charges, and gives any maximum of the density on a bond between two like atoms of a non-metal or metalloid to those atoms.", "The remaining notes are on the crystal's structure and ground state.", "In our tests on five chlorides and bromides, the gap in r²SCAN with a U was up to 1.5 eV too narrow. We have tested no fluoride, whose gap may be several eV too narrow.", "r²SCAN+U can choose the wrong magnetic order, or give one to a crystal that really has none.", "A U can give moments to a compound with one d electron that really has none, as it does the metal SrVO₃, and VO₂, whose ions really pair."], "caution": "The crystal's structure or ground state is in some doubt; see the notes after the results.", "structure": {"cell": {"a": 5.134, "b": 5.245, "c": 8.846, "alpha": 74.25, "beta": 89.66, "gamma": 60.5}, "sites": [["V", "1a", 0, 0, 0], ["V", "1a", 0.2282, 0.5279, 0.7519], ["V", "1a", 0.4728, 0.9776, 0.4967], ["V", "1a", 0.7546, 0.4784, 0.2655], ["O", "1a", 0.114, 0.2544, 0.3448], ["O", "1a", 0.1276, 0.2231, 0.9213], ["O", "1a", 0.1779, 0.7164, 0.8826], ["O", "1a", 0.3084, 0.7283, 0.6], ["O", "1a", 0.6545, 0.7648, 0.382], ["F", "1a", 0.2604, 0.2341, 0.6365], ["F", "1a", 0.3022, 0.728, 0.1813], ["F", "1a", 0.6243, 0.2568, 0.4342], ["F", "1a", 0.634, 0.218, 0.8379], ["F", "1a", 0.7499, 0.2347, 0.1354], ["F", "1a", 0.7907, 0.7448, 0.0862], ["F", "1a", 0.8054, 0.7314, 0.6788]], "relaxed_in": "r²SCAN+U (U = 1 eV on V)", "starting_structure": "a calculated one from the Materials Project"}, "values": {"mean_charges_e": {"V": 2.33, "O": -0.88, "F": -0.71}, "charges_of_unlike_sites_e": {"V1": 2.3, "V2": 2.42, "V3": 2.31, "V4": 2.31, "O1": -0.9, "O2": -0.84, "O3": -0.88, "O4": -0.88, "O5": -0.89}, "mean_basin_volumes_Å3": {"V": 6.8, "O": 14.5, "F": 13.6}}, "ground_state": {"method": "r²SCAN+U", "program": "our DFT code", "energy_above_hull_meV_per_atom": 3, "magnetic_order": "ferromagnetic", "kind_of_order_is_decided_in_this_method": false}, "notes_on_the_results": {"notes": ["The remaining notes are on the crystal's structure and ground state.", "The magnetic order is undecided, since the lowest states are too close to rank with confidence.", "The gap depends on the order: in r²SCAN+U and on the same k-points, another state, with opposed spins and no net moment, has a gap that is 0.10 eV wider."]}, "run_times": {"this_property": ["Our DFT code, r²SCAN+U single point with Bader charges (16 atoms, 224 k-points, spin-polarised): 73 s on 16 vCPUs (AMD EPYC)."]}}